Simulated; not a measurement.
{"formula": "NaV2O5", "space_group": "Pmmn", "property": "the electronic and static permittivities, Born charges and optical vibrations at Γ", "method": {"name": "the dielectric response, starting from the crystal as relaxed in r²SCAN+D3", "program": "our DFT code", "run_in": "PBEsol+U", "as_run": ["Perturbation theory here doesn't take r²SCAN+D3 with spin, so the crystal was relaxed again in PBEsol+U, with a U of 2.4 eV on V. Its cell is then 4.3% larger, and its gap on the k-mesh is 0.89 eV."], "in_general": "Perturbation theory gives the electronic permittivity and Born charges, without dispersion corrections. Where it can't take the ground state's functional, the crystal is relaxed in another. Harmonic vibrations give the ions' part. Against measurements, r²SCAN's electronic permittivity was typically 5% off (HSE06's 2%), at worst 31% high or 66% low, and the top frequency 3%. Across 120 crystals, r²SCAN's static permittivity was typically 4% off below 20, and 21% above. Our DFT code gives the electrons' response and force constants. A repeat uses VASP. Our own scripts take slopes where VASP gives only forces or Berry phases, impose symmetry and sum rules, find the modes, and apply Gonze and Lee's formulas.", "caveats": ["In our tests on other crystals, without a U, PBEsol's electronic permittivity was typically 10% above measurement, and more at narrow gaps."]}, "notes": ["Our DFT code calculated the response to a field and the vibrations at Γ by perturbation theory in PBEsol+U, for the relaxed crystal, in its magnetic order and averaged over that order's domains."], "caution": "Some of these results are doubtful; see the notes after them.", "structure": {"origin_choice": 2, "cell": {"a": 3.587, "b": 11.219, "c": 4.677}, "sites": [["Na", "2a", 0.25, 0.25, 0.1429], ["V", "4e", 0.25, 0.598, 0.3859], ["O", "2b", 0.25, 0.75, 0.5105], ["O", "4e", 0.25, 0.0727, 0.4906], ["O", "4e", 0.25, 0.6138, 0.044]], "relaxed_in": "r²SCAN+D3", "starting_structure": "a measured one from the Crystallography Open Database"}, "values": {"electronic_permittivity": 8.29, "static_permittivity": null, "refractive_index": 2.88, "birefringence": 2.173, "lowest_optical_vibration_at_Γ_in_cm⁻¹": -325, "highest_vibration_at_Γ_without_the_longitudinal_shift_in_cm⁻¹": 992, "highest_vibration_at_Γ_with_the_longitudinal_shift_in_cm⁻¹": 1042}, "notes_on_the_results": {"notes": ["Perturbation theory here doesn't take r²SCAN+D3 with spin, so the crystal was relaxed again in PBEsol+U, with a U of 2.4 eV on V. Its cell is then 4.3% larger, and its gap on the k-mesh is 0.89 eV. In our tests on other crystals, without a U, PBEsol's electronic permittivity was typically 10% above measurement, and more at narrow gaps.", "Electronic permittivity ε∞, with the ions held: 4.92 along a, 16.43 along b and 3.53 along c, with a mean of 8.29. Well below the gap and above the vibrations, the mean gives a refractive index of 2.880, and the birefringence is 2.173.", "Born charges in e, as means over directions: Na +0.88 (principal values +0.13, +1.09 and +1.42), V +2.43 (principal values −0.68, +3.66 and +4.33), O1 +2.44 (principal values −1.02, −0.88 and +9.24), O2 −3.09 (principal values −5.38, −3.76 and −0.14), O3 −1.01 (principal values −2.65, −0.67 and +0.30).", "The static permittivity is too unsure to count as a result. A vibration at Γ is imaginary, at 325i cm⁻¹, so in PBEsol+U the crystal would distort, unless zero-point motion or heat holds it. The ions' response holds only at a minimum. Moving the atoms along the vibration at 325i cm⁻¹ would lower the space group to Pmn2_1. From the electrons and the real vibrations alone, the static permittivity would be 10.0 along a, 31.7 along b and 6.54 along c, with a mean of 16.1.", "Optical vibrations at Γ, without the longitudinal shift, run from 325i to 992 cm⁻¹, and number 45. The lowest one's kinetic energy is 84% O and 13% V, and the highest one's 74% O and 26% V. With the field that a long polar wave brings, the highest frequency in any direction is 1042 cm⁻¹.", "By site, the lowest vibration's kinetic energy is 59% O1, 19% O2 and 13% V."], "on_the_method": {"caveats": ["The static permittivity is too unsure to count as a result. A vibration at Γ is imaginary, at 325i cm⁻¹, so in PBEsol+U the crystal would distort, unless zero-point motion or heat holds it."]}}, "run_times": {"this_calculation": ["Our DFT code, PBEsol+U single point (32 atoms, 24 k-points, spin-polarised): 39 s on 4 vCPUs (AMD EPYC).", "Our DFT code, PBEsol+U single point, 2 runs (32 atoms, spin-polarised): 42 s (96 k-points) and 50 s (108 k-points) on 16 vCPUs (Intel Xeon).", "Our DFT code, PBEsol+U relaxation (32 atoms, 48 k-points, spin-polarised, 7 steps): 2.1 min on 16 vCPUs (Intel Xeon).", "Our DFT code, PBEsol+U single point with band energies, 2 runs (32 atoms, 108 k-points, spin-polarised): 40 s (bands at 63 k-points) and 52 s (bands at 114 k-points) on 16 vCPUs (AMD EPYC).", "Our DFT code, PBEsol+U DFPT Γ-point phonons, permittivity and Born charges with their ground state (32 atoms, 60 k-points, 576-point k-mesh for the field's response in a reduced basis, spin-polarised): 32 min on 32 vCPUs (AMD EPYC).", "Together these used 19 vCPU-hours."]}}